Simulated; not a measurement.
{"formula": "MgCrAs2O7", "space_group": "P2_1/c", "property": "refractive index and optical absorption", "method": {"name": "r²SCAN+U by independent particles, moved to HSE06's gap, without excitons, local fields, phonons or spin–orbit coupling", "program": "dft", "known_error": "We have no test on magnets, and in our tests on 54 other crystals with direct gaps over 1.2 eV, it missed the refractive index measured below the gap by 3% on average."}, "notes": ["In a magnet one shift for all transitions is crude, and those within an ion's own shell, which colour many such crystals, are missing.", "The onsets share the error of HSE06's gap. In our tests on 44 magnetic insulators of 3d metals, HSE06 missed the measured gap, mostly an edge of absorption, by 0.7 eV on average, and was usually too wide.", "The remaining notes are on the crystal's structure and ground state.", "In our tests on oxides, the gap in r²SCAN with a U missed measured ones by 0.5 eV on average, and was about as often too wide as too narrow.", "r²SCAN+U can choose the wrong magnetic order, or give one to a crystal that really has none."], "caution": "The crystal's structure or ground state is in some doubt; see the notes after the results.", "values": {"refractive_index_at_long_wavelengths": 1.77, "electronic_permittivity": 3.13, "refractive_index_at_589_nm": 1.8, "refractive_index_at_589_nm_by_polarisation": {"at 47° from a": 1.77, "at 23° from c": 1.8, "along b": 1.82}, "birefringence_at_long_wavelengths": 0.052, "birefringence_at_589_nm": 0.05, "abbe_number": 34, "onset_of_direct_absorption_at_1_per_μm_eV": 3.49, "onset_above_band_gap_eV": 0.73, "onset_of_direct_absorption_at_10_per_μm_eV": 6.42, "direct_absorption_at_589_nm_per_μm": 0, "efficiency_of_an_ideal_solar_cell_0.5_μm_thick_by_direct_absorption_percent": 2.0}, "structure": {"cell": {"a": 7.219, "b": 8.569, "c": 9.592, "beta": 113.96}, "sites": [["Mg", "4e", 0.2341, 0.068, 0.1113], ["Cr", "4e", 0.2879, 0.0597, 0.6547], ["As", "4e", 0.0462, 0.7297, 0.7344], ["As", "4e", 0.4647, 0.7296, 0.0334], ["O", "4e", 0.0104, 0.5891, 0.6057], ["O", "4e", 0.1429, 0.2425, 0.7057], ["O", "4e", 0.1041, 0.5992, 0.1845], ["O", "4e", 0.2417, 0.653, 0.8961], ["O", "4e", 0.3698, 0.2414, 0.5491], ["O", "4e", 0.4282, 0.6002, 0.6], ["O", "4e", 0.4858, 0.0835, 0.3393]], "relaxed_in": "r²SCAN+U (U = 1 eV on Cr)", "starting_structure": "a calculated one from the Materials Project"}, "ground_state": {"method": "r²SCAN+U", "program": "dft", "energy_above_hull_meV_per_atom": 108, "magnetic_order": "antiferromagnetic", "kind_of_order_is_decided_in_this_method": false}, "notes_on_the_results": {"notes": ["Every transition is moved up by 1.23 eV, which makes the least direct gap 2.80 eV, as in HSE06. The band gap in HSE06 is 2.76 eV, and without phonons nothing is absorbed between the two.", "The transition across r²SCAN+U's least direct gap, at Γ, is forbidden or nearly so: its Kane energy 2|p|²/m is under 0.01 eV. The first transition at that point whose mean Kane energy is 1 eV or more lies 3.05 eV higher.", "Direct absorption that is under 1 per μm, but can still matter in a thick piece, begins at the least direct gap of 2.80 eV.", "Some polarisation reaches 1 per μm at 3.24 eV, and at 3.84 eV all of them do, a spread of 0.60 eV. The first polarisation lies at 43° from c and the last at 29° from a, 80° apart.", "Up to 10 eV, the mean ε₂, smoothed by 0.1 eV, has peaks of 0.42 at 4.4 eV and 2.6 at 9.4 eV.", "Sunlight (AM1.5G) offers 3.5 mA/cm² above the band gap of 2.76 eV, of which a film 500 nm thick on a mirror, with no reflection at its front, absorbs 0.9. With only the radiative loss of a perfect absorber with that gap, a film's efficiency would be 2.0%.", "The remaining notes are on the crystal's structure and ground state.", "The crystal's relaxation moved far from the starting structure.", "The magnetic order is undecided, since the lowest states are too close to rank with confidence.", "The gap depends on the order: in r²SCAN+U and on the same k-points, another state, with a net moment of 4.0 μB per formula unit, has a gap that is 0.06 eV narrower."]}, "run_times": {"this_property": ["HSE06 single point with band energies (44 atoms, 20 k-points, bands at 6 k-points, spin-polarised): 91 s on 32 vCPUs (AMD EPYC).", "r²SCAN+U single point with independent-particle optics (44 atoms, 72 k-points, 36-point k-mesh for the optics, 333 bands, k·p interpolation between the k-points, spin-polarised): 1.9 min on 16 vCPUs (AMD EPYC).", "r²SCAN+U single point with independent-particle optics (44 atoms, 72 k-points, 1 k-point for the optics, 80 empty bands, spin-polarised): 2.4 min on 16 vCPUs (AMD EPYC).", "Together these used 2.0 vCPU-hours."]}}